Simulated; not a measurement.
{"formula": "AgPtScO4", "space_group": "Imma", "property": "electric field gradients and quadrupole couplings", "method": {"name": "r²SCAN", "program": "dft", "known_error": "In our tests on 74 crystals, 83 quadrupole couplings of various elements lay typically 10% from the measured ones, and within 25% four times in five, though small ones can be far off."}, "notes": ["The gradients are for atoms at rest. Vzz is the tensor's principal value of largest size. A coupling is the size of eQVzz/h, for the isotope's tabulated quadrupole moment Q (Stone, IAEA, INDC(NDS)-0833, 2021). A site's number counts its element's sites in the structure's order.", "Spin–orbit coupling is left out, which can move the gradients at and beside Pt. In our tests it moved some heavy elements' by next to nothing, and Bi's in Bi₂Se₃ by over half.", "The remaining notes are on the crystal's structure and ground state.", "r²SCAN puts Cu's and Ag's filled d levels too high, so such a compound's gap is typically 0.8 to 1.5 eV too narrow, and can close."], "structure": {"cell": {"a": 6.351, "b": 6.472, "c": 8.838}, "sites": [["Ag", "4e", 0, 0.25, 0.6264], ["Pt", "4c", 0.25, 0.25, 0.25], ["Sc", "4a", 0, 0, 0], ["O", "8h", 0, 0.0513, 0.2405], ["O", "8i", 0.2114, 0.25, 0.0199]], "relaxed_in": "r²SCAN", "starting_structure": "a calculated one from the Alexandria database"}, "values": {"sites": {"Ag": {"Vzz_1e21_V_per_m2": 2.28, "asymmetry": 0.05}, "Pt": {"Vzz_1e21_V_per_m2": null}, "Sc": {"Vzz_1e21_V_per_m2": -5.9, "asymmetry": 0.59, "Vzz_axis": "at 43° to its shortest bond (to O)", "isotope": "45Sc", "quadrupole_coupling_size_MHz": 31.4, "highest_NQR_line_MHz": 6.48}, "O1": {"Vzz_1e21_V_per_m2": -12.7, "asymmetry": 0.43, "isotope": "17O", "quadrupole_coupling_size_MHz": 7.87, "highest_NQR_line_MHz": 2.28}, "O2": {"Vzz_1e21_V_per_m2": 11.8, "asymmetry": 0.11, "isotope": "17O", "quadrupole_coupling_size_MHz": 7.31, "highest_NQR_line_MHz": 2.19}}}, "ground_state": {"method": "r²SCAN", "program": "dft", "energy_above_hull_meV_per_atom": 91, "magnetic_order": "none"}, "notes_on_the_results": {"notes": ["In 10²¹ V/m², Vzz comes out as −12.8 (asymmetry 0.40) at Pt. That isn't given as a value, since it's what is left of large parts that cancel, on which our codes have disagreed."]}, "run_times": {"this_property": ["r²SCAN single point with electric field gradients (14 atoms, 192 k-points): 15 s on 4 vCPUs (AMD EPYC)."]}}